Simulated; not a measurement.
{"formula": "In4AsP3", "space_group": "P-43m", "property": "surface energy and band edges", "of": {"face": "(2 1 1)", "terminations": ["In2P2, with In2AsP at 1.23 Å beneath it as cut", "In2AsP, with In2P2 at 1.23 Å beneath it as cut"]}, "method": {"name": "r²SCAN+rVV10 on a slab", "program": "dft"}, "notes": ["The cut breaks 8.1 In–P (2.56 Å) and 1.2 In–As (2.61 Å) bonds per nm², for the two new faces together.", "The slab's two sides differ, so its energy and stress are their means, and any pair of numbers is in the order of the terminations.", "The slab is bare and stoichiometric. A learned potential (PET-OMat) chose its cut."], "caution": "Some of these results are doubtful; see the notes after them.", "values": {"mean_surface_energy_J_per_m2": null, "ionisation_energy_eV": null, "electron_affinity_eV": null}, "structure": {"cell": {"a": 5.934}, "sites": [["In", "4e", 0.2539, 0.2539, 0.2539], ["As", "1a", 0, 0, 0], ["P", "3c", 0, 0.5, 0.5]], "relaxed_in": "r²SCAN+rVV10", "starting_structure": "an ordered model of a disordered alloy, made by putting other elements into a structure from the Materials Project or the Crystallography Open Database and relaxing it with the learned potential PET-OMat", "slab": {"atoms": 64, "thickness_A": 19.4, "surface_cell": {"a": 8.39, "b": 10.28, "gamma": 90.0}}}, "ground_state": {"method": "r²SCAN+rVV10", "program": "dft", "energy_above_hull_meV_per_atom": 4, "magnetic_order": "none"}, "notes_on_the_results": {"notes": ["As cut, the slab has an electric field inside, from a polar cut or from charge that passes between its sides, and it wasn't relaxed. Another termination of this face needn't have one. Such a field tilts a slab's levels, and makes its energy depend on its thickness. So its figures are unreliable, and none is given as a value.", "The remaining notes are on the crystal's structure and ground state.", "At its size, the gap in r²SCAN+rVV10 is typically 20 to 40% too narrow, by our tests, and can be under half the real one."], "on_the_method": {"known_error": "None applies, since it gives no value."}}, "run_times": {"this_property": ["The learned potential PET-OMat, first guess at the structure, which DFT may not use (8 atoms): 8 s on 4 vCPUs (AMD EPYC).", "The learned potential PET-OMat, screening and relaxations of candidate slabs, 4 runs (at most 128 atoms): from 24 s (1 face) to 2.8 min (9 faces) on 16 vCPUs, summing to 5.1 min.", "r²SCAN+rVV10 single point, 15 runs (cell with vacuum): from 19 s (40 atoms, 16 k-points) to 5.5 min (64 atoms, 42 k-points) on 16 vCPUs (AMD EPYC), summing to 18 min.", "r²SCAN+rVV10 single point, 7 runs: from 15 s (8 atoms, 180 k-points) to 89 s (8 atoms, 1,134 k-points) on 4 vCPUs (AMD EPYC), summing to 4.4 min.", "r²SCAN+rVV10 relaxation in a fixed cell, 6 runs (cell with vacuum): from 24 s (24 atoms, 12 k-points, 5 steps) to 2.6 min (48 atoms, 8 k-points, 15 steps) on 16 vCPUs (AMD EPYC), summing to 9.4 min.", "r²SCAN+rVV10 single point with band energies, 3 runs (cell with vacuum): from 73 s (40 atoms, 20 k-points, bands at 22 k-points) to 1.9 min (64 atoms, 15 k-points, bands at 18 k-points) on 16 vCPUs (AMD EPYC), summing to 4.8 min.", "r²SCAN+rVV10 single point with band energies (8 atoms, 5×5×5 k-mesh, bands at 1 k-point): 8 s on 4 vCPUs (AMD EPYC).", "HSE06 single point (8 atoms, 5×5×5 k-mesh): 11 s on 16 vCPUs (AMD EPYC).", "HSE06 single point, 3 runs (6 k-points, cell with vacuum): from 4.1 min (24 atoms) to 26 min (48 atoms) on 16 vCPUs (AMD EPYC), summing to 54 min.", "Together these used 25 vCPU-hours.", "These runs were for 6 cuts of its faces together."]}}